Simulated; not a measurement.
{"formula": "LaNiCu", "space_group": "C2/m", "property": "orbital make-up of the electronic states", "method": {"name": "r²SCAN, with Löwdin's projections of the states", "program": "our DFT code", "known_error": "In our tests on 61 crystals, our DFT code and VASP agreed within 0.05 eV on a centre and 1 point on a share nine times in ten, but another choice of orbitals often changes a share by 10 to 60% of itself, and typically moves a centre by 0.1 eV, or by 0.3 for an early metal's d and 0.7 for a metal's p."}, "notes": ["Our DFT code projects the states on free atoms' orbitals, made orthogonal by Löwdin's method, and our own script averages over energy, so counts and shares are approximate.", "A shell's centre is the mean energy of the middle 80% of its filled states, over all its element's atoms, and its marks are the means around their 10% and 90% points. Its count includes its share of the bonds, so a formally empty shell has one too.", "Energies are from the Fermi level, and states are counted down to −12 eV, or −17 for La 5d. A shell may have gaps between its marks, so its centre is a mean and needn't be a level. Weight in a distant band can pull a mark far out, and the centre too.", "Densities of states are of both spins, and are converged to about 5%, except beside narrow peaks and in dips. Those at the Fermi level are averaged over about 0.1 eV, so beside a steep edge they take in its tail.", "The rest of the states lies in shells that aren't named, such as most elements' outer s, or in no orbital, as between the atoms. Most metals' empty p shells aren't projected on, so their neighbours' counts and shares take in part of that weight.", "The d shell of La is wide enough to take in part of the neighbours' states, so its weight in the filled states and at the Fermi level can be too high.", "The f shell of La is empty in the free atom, so its count is mixed in from other states, and its weight in the filled states and at the Fermi level depends much on the projection."], "structure": {"cell": {"a": 10.049, "b": 3.951, "c": 6.911, "beta": 123.72}, "sites": [["La", "4i", 0.064, 0, 0.2973], ["Ni", "4i", 0.3591, 0, 0.3238], ["Cu", "4i", 0.286, 0, 0.9158]], "relaxed_in": "r²SCAN", "starting_structure": "a calculated one from the Alexandria database"}, "values": {"filled_shells": {"La 5d": {"electrons_per_atom": 2.4, "centre_eV": -2.29, "lower_mark_eV": -4.5, "upper_mark_eV": -0.4}, "La 4f": {"electrons_per_atom": 0.2, "centre_eV": -1.8, "lower_mark_eV": -3.5, "upper_mark_eV": -0.3}, "Ni 3d": {"electrons_per_atom": 8.9, "centre_eV": -1.79, "lower_mark_eV": -3.1, "upper_mark_eV": -0.9}, "Cu 3d": {"electrons_per_atom": 9.7, "centre_eV": -3.08, "lower_mark_eV": -3.9, "upper_mark_eV": -1.9}}, "states_at_the_fermi_level_per_eV_per_atom": 0.73, "mean_states_per_eV_per_atom_in_ranges_from_the_fermi_level": {"−1.5 to 0 eV": 1.1, "−0.3 to 0 eV": 0.61, "0 to 0.3 eV": 0.66, "0 to 1.5 eV": 0.74}, "shares_at_the_fermi_level_percent": {"La 5d": 41, "Ni 3d": 25, "Cu 3d": 5, "La 4f": 4, "the rest": 25}, "states_at_the_fermi_level_per_eV_per_atom_of_its_element": {"La 5d": 0.9, "La 4f": 0.098, "Ni 3d": 0.54, "Cu 3d": 0.12}}, "ground_state": {"method": "r²SCAN", "program": "our DFT code", "energy_above_hull_meV_per_atom": 15, "magnetic_order": "none"}, "notes_on_the_results": {"notes": ["Within 1.5 eV of the Fermi level the density of states, per eV and atom and averaged over about 0.1 eV, is highest (2.01) at −1.15 eV. Within 1.5 eV of the Fermi level it is lowest (0.50) at −0.35 eV.", "The remaining notes are on the crystal's structure and ground state.", "Another structure of this formula, one built by analogy with a form of ThNiCu, in space group Pmma, lies 8 meV per atom below the crystal."]}, "run_times": {"this_property": ["Our DFT code, r²SCAN single point with density of states (6 atoms, 10×10×10 k-mesh, 19×19×19 k-mesh for the density of states): 60 s on 16 vCPUs (AMD EPYC)."]}}